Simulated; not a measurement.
{"formula": "InBF4", "space_group": "Pmn2_1", "property": "elastic stiffness", "method": {"name": "r²SCAN, from the stresses under small strains with the atoms relaxed, at 0 K", "program": "dft", "known_error": "In our tests of r²SCAN on semiconductors and insulators without moments, the bulk modulus was typically 6% from the measured one (167 crystals), and the shear modulus 4%, mostly too high (57)."}, "notes": ["The remaining notes are on the crystal's structure and ground state.", "The gap of a halide in r²SCAN is typically 25 to 35% too narrow, by our tests."], "caution": "Some of these results are doubtful; see the notes after them.", "values": {"bulk_modulus_GPa": null, "shear_modulus_GPa": null, "young_modulus_GPa": null, "poisson_ratio": null, "elastically_stable": null, "elastic_constants_GPa": null, "density_g_per_cm3": 3.3}, "structure": {"cell": {"a": 7.422, "b": 4.93, "c": 5.549}, "sites": [["In", "2a", 0, 0.2851, 0], ["B", "2a", 0, 0.7568, 0.5025], ["F", "2a", 0, 0.4744, 0.5361], ["F", "2a", 0, 0.8783, 0.7328], ["F", "4b", 0.1533, 0.8361, 0.3737]], "relaxed_in": "r²SCAN", "starting_structure": "a calculated one from the Alexandria database"}, "ground_state": {"method": "r²SCAN", "program": "dft", "energy_above_hull_meV_per_atom": 16, "magnetic_order": "none"}, "notes_on_the_results": {"notes": ["A strain of about 1% moves atoms by up to 0.51 Å, too far for the stresses to be taken as linear in it, so there are no reliable elastic constants. The crystal is very soft along that motion, or unstable. Atoms of the site F1, counting that element's sites in the structure's order, move furthest, one of them roughly along a, under the strain ε₃ = −1%, ε₆ = +1.5% (x along a and y in the plane of a and b).", "A linear fit to the stresses all the same gives, in GPa, C₁₁ = 25.4, C₁₂ = 3.8, C₁₃ = 3.6, C₂₂ = 14.5, C₂₃ = 13.3, C₃₃ = 12.5, C₄₄ = 9.2, C₅₅ = 0.6, C₆₆ = −14.1 (atoms relaxed under strains of about 1%, x along a and y in the plane of a and b). By those the crystal would be mechanically unstable, but such a fit can't show that it is. These numbers may be far off, and don't count as results.", "The remaining notes are on the crystal's structure and ground state.", "The crystal's relaxation moved far from the starting structure.", "The crystal lies 16 meV per atom above another structure of this formula, a measured one (COD 1511123) in space group Pnma."]}, "run_times": {"this_property": ["r²SCAN relaxation in a fixed cell for the elastic constants, 6 runs (12 atoms, 96 k-points): from 17 s (7 steps) to 28 s (12 steps) on 16 vCPUs (AMD EPYC), summing to 2.1 min."]}}